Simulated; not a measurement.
{"formula": "Co3InN", "space_group": "Pm-3m", "property": "magnetocrystalline anisotropy and orbital moments", "method": {"name": "r²SCAN with spin–orbit coupling, by second variation with a local stand-in for r²SCAN's exchange–correlation kernel in the spins' response", "program": "dft", "known_error": "We haven't tested its orbital moments against measurements."}, "notes": ["Orbital moments are means over a site's atoms, within atomic spheres, in second variation, and positive where parallel to the atom's spin.", "The finest k-mesh has 686 points, with 44 empty bands and a smearing of 0.1 eV.", "The remaining notes are on the crystal's structure and ground state.", "r²SCAN can give a metal moments that are too large, or that the real one lacks, and can choose the wrong order.", "r²SCAN puts the magnetic metals Cr, Fe and Co too low in energy beside many of their compounds, so this crystal's energy above the hull may be too high."], "structure": {"cell": {"a": 3.821}, "sites": [["Co", "3c", 0, 0.5, 0.5], ["In", "1a", 0, 0, 0], ["N", "1b", 0.5, 0.5, 0.5]], "relaxed_in": "r²SCAN", "starting_structure": "a calculated one from the Materials Project"}, "values": {"anisotropy_constant_MJ_per_m3": null, "spin_magnetisation_T": 0.69, "orbital_moments_μB": {"spins along a": {"Co": 0.014, "N": 0.004}}}, "ground_state": {"method": "r²SCAN", "program": "dft", "energy_above_hull_meV_per_atom": 41, "magnetic_order": "ferromagnetic"}, "notes_on_the_results": {"notes": ["Spin–orbit coupling is added to the collinear state by second variation. In r²SCAN the spin moments within atomic spheres are Co 1.09, In −0.04, N 0.15 μB.", "The crystal and its order are cubic, so to second order in the coupling no direction is favoured. The fourth-order constant that is left isn't calculated. In a metal it is usually some hundredths of a MJ/m³, but can be much more where an atom has a large orbital moment."]}, "run_times": {"this_property": ["r²SCAN single point with force-theorem magnetic anisotropy (5 atoms, 686 k-points, spin-polarised): 9 s on 4 vCPUs (AMD EPYC)."]}}